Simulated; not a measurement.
{"formula": "Mg2CdO3", "space_group": "Cc", "property": "Seebeck coefficient against doping and temperature", "of": {"carriers": "electrons"}, "method": {"name": "Boltzmann equation at a constant relaxation time, on HSE06's bands with spin–orbit coupling, as our own script fitted them to its levels and r²SCAN's", "program": "The DFT code and BoltzTraP2 26.3.1", "known_error": "In our only tests with gaps over 1 eV in r²SCAN, on three oxides and TiCoSb, whose gaps reach 2.2 eV, it fell short of all 14 measured coefficients, typically by a third."}, "notes": ["BoltzTraP2 interpolated the bands from 227 k-points that symmetry leaves distinct, and misses further points near the edges by about 1 meV.", "Each mass is that of one parabolic band with as many electrons and the same conductivity or Seebeck coefficient.", "The values without an axis are for grains of all orientations side by side. In so low a symmetry the axes are the conductivity's principal ones, which are found anew at each doping and temperature.", "While one sign of carrier conducts, the coefficient depends on how the relaxation time changes with energy, and not on its length. The second set of values has scattering in proportion to the density of states, which in doped crystals missed measurements by more, nearly always falling short, and sometimes had the wrong sign.", "The highest power factor is sought among the dopings of 10¹⁷ to 10²¹ per cm³ that give the coefficient the carriers' own sign, and leave the Fermi level within 0.5 eV of the gap.", "Doping only moves the Fermi level in the static crystal's bands, which is crude at 10²¹ per cm³. Phonon drag and polarons are left out, and whether the crystal can be so doped or so heated isn't calculated.", "The remaining notes are on the crystal's structure and ground state.", "The gap of an oxide of Zn, Cd, In or tetravalent Sn in r²SCAN is often half the real one."], "caution": "Some of these results are doubtful; see the notes after them.", "values": {"net_doping_per_cm3": [1e+18, 1e+19, 1e+20, 1e+21], "seebeck_coefficient_microvolt_per_K": {"300 K": [-352, -167, -47, null], "600 K": [-442, -249, -91, null], "900 K": [-496, -301, -127, null]}, "seebeck_coefficient_with_scattering_by_density_of_states_microvolt_per_K": {"300 K": [-303, -127, -28, null], "600 K": [-392, -202, -58, null], "900 K": [-445, -251, -86, null]}, "seebeck_coefficient_by_axis_microvolt_per_K": {"best conducting": {"300 K": [-352, -167, -48, null], "600 K": [-442, -249, -91, null], "900 K": [-496, -301, -127, null]}, "second": {"300 K": [-352, -167, -47, null], "600 K": [-442, -249, -91, null], "900 K": [-496, -301, -127, null]}, "third": {"300 K": [-351, -167, -47, null], "600 K": [-442, -249, -91, null], "900 K": [-496, -300, -127, null]}}, "conductivity_over_relaxation_time_1e18_per_ohm_m_s": {"300 K": [0.083, 0.82, 7.6, null], "600 K": [0.08, 0.8, 7.5, null], "900 K": [0.078, 0.77, 7.4, null]}, "conductivity_over_relaxation_time_by_axis_1e18_per_ohm_m_s": {"best conducting": {"300 K": [0.085, 0.84, 7.8, null], "600 K": [0.082, 0.82, 7.7, null], "900 K": [0.08, 0.79, 7.5, null]}, "second": {"300 K": [0.083, 0.82, 7.6, null], "600 K": [0.08, 0.8, 7.5, null], "900 K": [0.078, 0.77, 7.3, null]}, "third": {"300 K": [0.082, 0.81, 7.5, null], "600 K": [0.079, 0.78, 7.4, null], "900 K": [0.076, 0.76, 7.2, null]}}, "fermi_level_above_the_conduction_band_bottom_eV": {"300 K": [-0.04, 0.04, 0.22, null], "600 K": [-0.13, 0.0, 0.21, null], "900 K": [-0.25, -0.07, 0.19, null]}, "conductivity_mass_in_electron_masses": {"300 K": [0.34, 0.34, 0.37, null], "600 K": [0.35, 0.35, 0.38, null], "900 K": [0.36, 0.36, 0.38, null]}, "seebeck_mass_in_electron_masses": {"300 K": [0.33, 0.33, 0.34, null], "600 K": [0.34, 0.34, 0.35, null], "900 K": [0.34, 0.34, 0.35, null]}, "highest_power_factor_over_relaxation_time_1e10_W_per_m_K2_s": {"300 K": 2.4, "600 K": 6.6, "900 K": 12}, "doping_at_that_power_factor_per_cm3": {"300 K": 2e+19, "600 K": 5e+19, "900 K": 9e+19}, "seebeck_coefficient_at_that_power_factor_microvolt_per_K": {"300 K": -130, "600 K": -130, "900 K": -134}, "gap_of_these_bands_eV": 3.2}, "structure": {"cell": {"a": 5.773, "b": 10.069, "c": 5.73, "beta": 108.78}, "sites": [["Mg", "4a", 0, 0.0827, 0], ["Mg", "4a", 0.0006, 0.2448, 0.4994], ["Cd", "4a", 0.0028, 0.4135, 0.0071], ["O", "4a", 0.3568, 0.0992, 0.1043], ["O", "4a", 0.362, 0.2666, 0.6335], ["O", "4a", 0.4041, 0.4187, 0.1359]], "relaxed_in": "r²SCAN", "starting_structure": "a calculated one from the Alexandria database"}, "ground_state": {"method": "r²SCAN", "program": "dft", "energy_above_hull_meV_per_atom": 126, "magnetic_order": "none"}, "notes_on_the_results": {"notes": ["The bands are r²SCAN's, corrected by a fit to HSE06's own levels at 40 k-points. Near the edges the fit misses a point that is left out of it by about 2 meV, on average.", "The bands have a gap of 3.20 eV, against a gap of 2.23 eV in r²SCAN with spin–orbit coupling.", "Within 0.3 eV of their bottom, the conduction bands have minima at Γ (one valley).", "A null Seebeck coefficient at one doping is where the Fermi level would lie over 0.5 eV beyond the gap, which wasn't calculated.", "The remaining notes are on the crystal's structure and ground state.", "Another structure of this formula, one from OQMD in space group P-3m1, lies 72 meV per atom below the crystal."]}, "run_times": {"this_property": ["r²SCAN+SOC single point with band energies, 4 runs (12 atoms, 4×4×4 k-mesh): from 17 s (bands at 10 k-points) to 48 s (bands at 133 k-points) on 16 vCPUs (Intel Xeon), summing to 2.1 min.", "Gaussian-process model of a hybrid's correction to the bands, 3 runs: 1 to 2 s each on 4 vCPUs (AMD EPYC), summing to 5 s.", "HSE06+SOC single point with band energies, 2 runs (12 atoms, 3×3×3 k-mesh, light settings): 48 s (bands at 12 k-points) and 2.8 min (bands at 18 k-points) on 16 vCPUs.", "BoltzTraP2, band interpolation and Boltzmann transport (12 atoms, 20 bands, 227 irreducible k-points): 12 s on 4 vCPUs (AMD EPYC).", "BoltzTraP2, band interpolation and search for valleys (12 atoms, 20 bands, 227 irreducible k-points): 6 s on 4 vCPUs (AMD EPYC).", "Together these used 91 vCPU-minutes."]}}